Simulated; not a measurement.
{"formula": "Hf2Nb4C3As3", "space_group": "C2/c", "property": "orbital make-up of the electronic states", "method": {"name": "r²SCAN, with Löwdin's projections of the states", "program": "our DFT code", "known_error": "In our tests on 61 crystals, our DFT code and VASP agreed within 0.05 eV on a centre and 1 point on a share nine times in ten, but another choice of orbitals often changes a share by 10 to 60% of itself, and typically moves a centre by 0.1 eV, or by 0.3 for an early metal's d and 0.7 for a metal's p."}, "notes": ["Our DFT code projects the states on free atoms' orbitals, made orthogonal by Löwdin's method, and our own script averages over energy, so counts and shares are approximate.", "A shell's centre is the mean energy of the middle 80% of its filled states, over all its element's atoms, and its marks are the means around their 10% and 90% points. Its count includes its share of the bonds, so a formally empty shell has one too.", "Energies are from the Fermi level, and states are counted down to −17 eV. A shell may have gaps between its marks, so its centre is a mean and needn't be a level. Weight in a distant band can pull a mark far out, and the centre too.", "Densities of states are of both spins, and are converged to about 5%, except beside narrow peaks and in dips. Those at the Fermi level are averaged over about 0.1 eV, so beside a steep edge they take in its tail.", "The rest of the states lies in shells that aren't named, such as most elements' outer s, or in no orbital, as between the atoms. Most metals' empty p shells aren't projected on, so their neighbours' counts and shares take in part of that weight.", "These states are calculated without spin–orbit coupling, which would split Hf 5d."], "values": {"filled_shells": {"Hf 5d": {"electrons_per_atom": 3.0, "centre_eV": null, "lower_mark_eV": null, "upper_mark_eV": -0.9}, "Nb 4d": {"electrons_per_atom": 4.1, "centre_eV": -3.46, "lower_mark_eV": null, "upper_mark_eV": -0.8}, "C 2p": {"electrons_per_atom": 3.2, "centre_eV": -4.25, "lower_mark_eV": -5.9, "upper_mark_eV": -2.7}, "As 4s": {"electrons_per_atom": 1.5, "centre_eV": -11.69, "lower_mark_eV": -12.9, "upper_mark_eV": -8.7}, "As 4p": {"electrons_per_atom": 3.6, "centre_eV": -3.71, "lower_mark_eV": -6.0, "upper_mark_eV": -1.3}}, "states_at_the_fermi_level_per_eV_per_atom": 0.25, "mean_states_per_eV_per_atom_in_ranges_from_the_fermi_level": {"−1.5 to 0 eV": 0.38, "−0.3 to 0 eV": 0.24, "0 to 0.3 eV": 0.27, "0 to 1.5 eV": 0.39}, "shares_at_the_fermi_level_percent": {"Nb 4d": 65, "Hf 5d": 16, "As 4p": 9, "C 2p": 7, "As 4s": 1, "the rest": 2}, "states_at_the_fermi_level_per_eV_per_atom_of_its_element": {"Hf 5d": 0.24, "Nb 4d": 0.48, "C 2p": 0.067, "As 4s": 0.011, "As 4p": 0.089}}, "structure": {"cell": {"a": 10.098, "b": 5.839, "c": 12.497, "beta": 105.6}, "sites": [["Hf", "8f", 0.0493, 0.0829, 0.8987], ["Nb", "8f", 0.1144, 0.4167, 0.0935], ["Nb", "8f", 0.2189, 0.4167, 0.4066], ["C", "4c", 0.25, 0.25, 0], ["C", "8f", 0.0826, 0.2477, 0.4999], ["As", "4e", 0, 0.5746, 0.25], ["As", "8f", 0.1712, 0.0884, 0.2498]], "relaxed_in": "r²SCAN", "starting_structure": "a calculated one from the Open Quantum Materials Database"}, "ground_state": {"method": "r²SCAN", "program": "our DFT code", "energy_above_hull_meV_per_atom": 1, "magnetic_order": "none"}, "notes_on_the_results": {"notes": ["Part of Hf 5d lies far down, among the s bands, which pull its lower mark down to −10.3 eV, and can pull its centre too, which comes out at −3.90 eV, so neither is given as a value.", "Part of Nb 4d lies far down, among the s bands, which pull its lower mark down to −8.6 eV, so that isn't given as a value.", "Within 1.5 eV of the Fermi level the density of states, per eV and atom and averaged over about 0.1 eV, is highest (0.60) at +1.45 eV. Within 1.5 eV of the Fermi level it is lowest (0.17) at −0.40 eV."]}, "run_times": {"this_property": ["Our DFT code, r²SCAN single point with density of states (24 atoms, 147 k-points, 1,014-point k-mesh for the density of states): 84 s on 16 vCPUs (AMD EPYC)."]}}